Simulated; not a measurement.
{"formula": "MgSnSb2", "space_group": "I-42d", "property": "shifts of the vibrations at Γ with pressure", "method": {"name": "harmonic modes at Γ, from force constants by displacements in r²SCAN+rVV10, in cells with 2% less and more volume, with the shape and atoms relaxed", "program": "The DFT code, with our own scripts for the modes and their slopes", "known_error": "In our tests on 14 insulators without moments, half of 62 measured slopes, all under 10 cm⁻¹ per GPa, were met within 0.4, and nine in ten within 1.1."}, "notes": ["A Grüneisen parameter is −d ln ν/d ln V, and a slope is that times the frequency over the bulk modulus, both at zero pressure and 0 K.", "Under 50 cm⁻¹ neither a Grüneisen parameter nor a slope counts as a value, since a small error in the forces can change them much.", "In our tests, two codes' Grüneisen parameters differed by up to 0.15 for lines above 170 cm⁻¹, and mostly by up to 0.4 for those from 90 to 150, and none under 90 was compared. For a line near 90 cm⁻¹ that pressure softens fast, they were −5.9 and −4.4.", "Polar modes are taken at their transverse frequencies.", "The values leave out spin–orbit coupling.", "The remaining notes are on the crystal's structure and ground state.", "Without spin–orbit coupling, a narrow gap in r²SCAN+rVV10 of a compound of Sb, Te, Hg or Tl can be too wide as well as too narrow.", "With spin–orbit coupling a gap in r²SCAN+rVV10 is usually too narrow, so it needn't be nearer the real one than the gap without."], "values": {"highest_mode_slope_cm-1_per_GPa": 9.7, "highest_mode_gruneisen_parameter": 1.58, "least_gruneisen_parameter_of_modes_from_50_cm-1": -1.0, "modes": [{"frequency_cm-1": 43, "symmetry": "E", "allowed_in": "Raman and infrared", "gruneisen_parameter": null, "slope_cm-1_per_GPa": null, "kinetic_energy_and_motion": "Sb 66%, Sn 24%"}, {"frequency_cm-1": 65, "symmetry": "B2", "allowed_in": "Raman and infrared", "gruneisen_parameter": -1.0, "slope_cm-1_per_GPa": -1.5, "kinetic_energy_and_motion": "Sb 64%, Sn 22%"}, {"frequency_cm-1": 66, "symmetry": "E", "allowed_in": "Raman and infrared", "gruneisen_parameter": -0.8, "slope_cm-1_per_GPa": -1.3, "kinetic_energy_and_motion": "Sb 68%, Sn 25%"}, {"frequency_cm-1": 70, "symmetry": "B1", "allowed_in": "Raman", "gruneisen_parameter": -0.9, "slope_cm-1_per_GPa": -1.4, "kinetic_energy_and_motion": "Sb 57%, Sn 33%"}, {"frequency_cm-1": 122, "symmetry": "A2", "allowed_in": "neither Raman nor infrared", "gruneisen_parameter": 1.2, "slope_cm-1_per_GPa": 3.5, "kinetic_energy_and_motion": "Sb 100%"}, {"frequency_cm-1": 129, "symmetry": "A1", "allowed_in": "Raman", "gruneisen_parameter": 1.2, "slope_cm-1_per_GPa": 3.8, "kinetic_energy_and_motion": "Sb 100%"}, {"frequency_cm-1": 137, "symmetry": "A2", "allowed_in": "neither Raman nor infrared", "gruneisen_parameter": 1.2, "slope_cm-1_per_GPa": 3.9, "kinetic_energy_and_motion": "Sb 100%; stretches Sn–Sb"}, {"frequency_cm-1": 170, "symmetry": "E", "allowed_in": "Raman and infrared", "gruneisen_parameter": 1.12, "slope_cm-1_per_GPa": 4.5, "kinetic_energy_and_motion": "Sn 67%, Sb 27%; stretches Sn–Sb"}, {"frequency_cm-1": 172, "symmetry": "B1", "allowed_in": "Raman", "gruneisen_parameter": 1.19, "slope_cm-1_per_GPa": 4.8, "kinetic_energy_and_motion": "Sn 67%, Sb 32%; stretches Sn–Sb"}, {"frequency_cm-1": 181, "symmetry": "B2", "allowed_in": "Raman and infrared", "gruneisen_parameter": 1.26, "slope_cm-1_per_GPa": 5.4, "kinetic_energy_and_motion": "Sb 53%, Sn 47%; stretches Sn–Sb"}, {"frequency_cm-1": 181, "symmetry": "E", "allowed_in": "Raman and infrared", "gruneisen_parameter": 1.33, "slope_cm-1_per_GPa": 5.7, "kinetic_energy_and_motion": "Sn 53%, Sb 47%; stretches Sn–Sb"}, {"frequency_cm-1": 244, "symmetry": "E", "allowed_in": "Raman and infrared", "gruneisen_parameter": 1.77, "slope_cm-1_per_GPa": 10.2, "kinetic_energy_and_motion": "Mg 87%; stretches Mg–Sb"}, {"frequency_cm-1": 256, "symmetry": "E", "allowed_in": "Raman and infrared", "gruneisen_parameter": 1.63, "slope_cm-1_per_GPa": 9.9, "kinetic_energy_and_motion": "Mg 84%, Sb 16%; stretches Mg–Sb"}, {"frequency_cm-1": 258, "symmetry": "B2", "allowed_in": "Raman and infrared", "gruneisen_parameter": 1.6, "slope_cm-1_per_GPa": 9.8, "kinetic_energy_and_motion": "Mg 80%, Sb 19%; stretches Mg–Sb"}, {"frequency_cm-1": 259, "symmetry": "B1", "allowed_in": "Raman", "gruneisen_parameter": 1.58, "slope_cm-1_per_GPa": 9.7, "kinetic_energy_and_motion": "Mg 88%; stretches Mg–Sb"}], "bulk_modulus_GPa": 42, "percent_change_of_axes_for_1_percent_of_volume": {"a": 0.34, "c": 0.33}}, "structure": {"cell": {"a": 6.538, "c": 12.842}, "sites": [["Mg", "4a", 0, 0, 0], ["Sn", "4b", 0, 0, 0.5], ["Sb", "8d", 0.249, 0.25, 0.125]], "relaxed_in": "r²SCAN+rVV10", "starting_structure": "a calculated one, made by putting other elements into a structure from the Materials Project or the Crystallography Open Database and relaxing it with the learned potential PET-OMat"}, "ground_state": {"method": "r²SCAN+rVV10", "program": "dft", "energy_above_hull_meV_per_atom": 22, "magnetic_order": "none"}, "notes_on_the_results": {"notes": ["A separate calculation of its harmonic spectrum, by frozen waves, found no imaginary mode at its own wavevectors."]}, "run_times": {"this_property": ["r²SCAN+rVV10 relaxation in a fixed cell, 5 runs (8 atoms, 147 k-points): from 5 s (1 step) to 14 s (3 steps) on 16 vCPUs (AMD EPYC), summing to 44 s.", "r²SCAN+rVV10 finite-difference Γ-point phonons with their ground state, 4 runs (8 atoms): from 51 s (75 k-points) to 3.5 min (392 k-points) on 16 vCPUs (Intel Xeon), summing to 11 min.", "Together these used 3.0 vCPU-hours."]}}